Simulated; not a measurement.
{"formula": "CsSrAsBr6", "space_group": "P312", "property": "spin–orbit splittings at the band edges", "method": {"name": "r²SCAN with spin–orbit coupling", "program": "dft", "known_error": "In our tests on 11 semiconductors with no atom heavier than tellurium, r²SCAN's split-off energies were typically 5% under the measured ones (in Carrier and Wei, arXiv:cond-mat/0403409), while its gaps are usually too narrow, and its spin splittings have had only one test against measurement (Sakano et al., arXiv:1205.3005)."}, "notes": ["The bands, and so the gap, were made self-consistent with spin–orbit coupling, with no atom moved.", "Coordinates of k are in the reciprocal axes of the conventional cell.", "The remaining notes are on the crystal's structure and ground state.", "The gap of a halide in r²SCAN+rVV10 is typically 25 to 35% too narrow, by our tests."], "structure": {"cell": {"a": 7.427, "c": 7.683}, "sites": [["Cs", "1a", 0, 0, 0], ["Sr", "1d", "1/3", "2/3", 0.5], ["As", "1f", "2/3", "1/3", 0.5], ["Br", "6l", 0.3864, 0.0373, 0.706]], "relaxed_in": "r²SCAN+rVV10", "starting_structure": "a guess, made by putting other elements into a known structure and scaling its cell"}, "values": {"r²SCAN_gap_without_the_coupling_eV": 3.44, "r²SCAN_gap_with_the_coupling_eV": 3.31, "valence_top_at": "near k = (0.13, 0.08, 0.5)", "conduction_bottom_at": "near k = (0.33, 0.31, 0.29)", "valence_spin_splitting_meV": 36, "valence_spin_splitting_coefficient_α_eV_Å": 0.14, "conduction_spin_splitting_meV": 120}, "ground_state": {"method": "r²SCAN+rVV10", "program": "dft", "energy_above_hull_meV_per_atom": 103, "magnetic_order": "none"}, "notes_on_the_results": {"notes": ["Without the coupling, neither edge is a threefold level that lies clear of the other bands, so no split-off energy is given.", "Spins at the valence edge: the band's two branches lie 36 meV apart. The edge lies 0.177 Å⁻¹ from A, where time reversal makes them meet, and 15 meV higher than the band there. Near A they part by 2αk, with a linear coefficient α of 0.14 eV Å across [0 0 1] and 0.07 along it. The spins point towards the point or away from it, in a radial pattern, one way where k lies along [0 0 1] and the other way where it lies across that. Their component along any one axis makes up at most 45% of their squared length, with each direction of k weighted by its splitting squared. Rashba's pattern makes up 0% of the spins' squared length, with the same weights.", "Spins at the conduction edge: the band's two branches lie 121 meV apart, with their spins along [0 0 1]. The edge is a valley away from the k-points at which time reversal makes them meet, so it has no linear coefficient. Of such points the band comes nearest to the edge at L, 146 meV higher, near which its branches part by 2αk, with α of 0.37 eV Å roughly along [0 3 −1], 0.09 along [2 1 0], and next to nothing at right angles to both."]}, "run_times": {"this_property": ["r²SCAN single point, 2 runs (9 atoms): 7 s (3×3×3 k-mesh) and 10 s (5×5×5 k-mesh) on 4 vCPUs (Intel Xeon).", "r²SCAN single point with band energies, 2 runs (9 atoms, 3×3×3 k-mesh): 12 s (bands at 22 k-points) and 19 s (bands at 40 k-points) on 4 vCPUs (Intel Xeon).", "r²SCAN+SOC single point with band energies (9 atoms, 3×3×3 k-mesh, with a search for the band edges over many further k-points): 32 s on 16 vCPUs (Intel Xeon).", "Together these used 12 vCPU-minutes."]}}